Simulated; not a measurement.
{"material": "amorphous Al₀.₉Zr₀.₁O₁.₃₃N₀.₁₅ on SiGe", "family": "amorphous insulators on silicon, germanium and other cubic channels", "design": {"channel": "SiGe", "host": "Al", "guest": "Zr", "share": 0.1, "nitrogen": 0.1}, "what": "one periodic stack of amorphous Al₀.₉Zr₀.₁O₁.₃₃N₀.₁₅ and SiGe(001), with two interfaces", "formula": "Al52Zr6Ge44N10O91Si44", "method": "A stack is periodic, with two abrupt interfaces on SiGe(001), and has no native oxide, interlayer, hydrogen or fixed charge. The insulator has just enough extra anions to take the electrons of the faces' cut bonds. The channel is an unstrained, ordered cell of eight atoms, and not a random alloy. The insulator was melted and quenched between the faces by the learned potential PET-MAD, with every mass set to 25 u, under restraints that keep the channel whole, its back bonds free of anions, the anions apart and the film unpolarised. Then r²SCAN relaxed it for up to about eight steps at one k-point, with the channel's inner planes held, and lined up the two sides by the potentials at their atoms. The insulator's edges are medians over 6 cells of the glass alone, which PET-MAD quenched and r²SCAN relaxed. They are from PBE0 with 1/ε∞ of exact exchange, in one snapshot of PET-MAD's zero-point and 300 K vibrations. The channel's edges are HSE06's at r²SCAN's lattice, with the valence edge raised as spin–orbit coupling raises r²SCAN's. The code is our DFT code, but for the channel's lattice and spin–orbit shift and the glass's ε∞, which are VASP's.", "check_against_measurements": {"summary": "This method failed its check, against internal photoemission from one group on 12 channels and photoemission from seven groups on silicon. Between channels, a change in the insulator's conduction edge over the channel's valence edge was 0.68 eV off (root mean square), where 0.5 was allowed and predicting no change gives 0.70. A change of insulator was 0.69 eV off for electrons, against 0.64, and 0.87 for holes, against 0.92. Without silica, both were about twice as far off as predicting no change. Against internal photoemission, the conduction edges of insulators other than silica lay 0.5 eV too low on silicon, on average, and 0.5 eV too high on germanium. Barriers for holes were 0.7 eV too high on average, and Al₂O₃'s and HfO₂'s on silicon 0.9 to 2.3 eV too high. Nine of the alloy channels weren't compared, SiGe among them. The channel's gap, which the barrier for electrons subtracts, is unchecked, as are the density, the permittivity and the bonds.", "properties": {}}, "caveats": ["The potential feels no long-range field, and it sets where the ions near the interface end up, and so the interface's dipole. Melting eight pairs again in r²SCAN moved their mean barriers by up to 0.7 eV, and the standard errors leave that out.", "A stack has a gap if r²SCAN gives it over 0.3 eV at its one k-point. The others are averaged in, and the mean is unsound if they are the majority.", "By our own rule, a cell is partly crystallised if its cations' strongest Bragg peak is over half a perfect crystal's. Glassy ones have 0.15 to 0.4 of it, and some lie between.", "The hybrid's gaps of these glasses can miss those of real films by about 2 eV either way. Silica's is 9.9 eV against a measured 8.9 (Afanas'ev and Stesmans, 2000)."], "this_stack": {"electron_barrier_ev": 2.047, "hole_barrier_ev": 3.601, "r2scan_gap_at_one_k_point_ev": 0.768}, "mean_of_all_stacks": {"electron_barrier_ev": 2.178, "hole_barrier_ev": 3.475, "percent_with_a_gap": 100.0}, "partly_crystallised": false, "strongest_bragg_peak_of_the_cations": 0.183, "mean_atom_of_the_channel_faces": {"bonds_to_insulator_anions": 2.0, "bonds_to_insulator_cations": 0.062, "bonds_along_the_face": 0.0, "share_with_under_four_bonds": 0.062}, "largest_force_left_ev_angstrom": 0.057, "quench_ps": 13.8, "structure_from_learned_potential": {"lattice_angstrom": [[11.106, 0.0, 0.0], [0.0, 11.106, 0.0], [0.0, 0.0, 31.108]], "sites_fractional": [["Si", 0.9903, 0.9906, 0.4503], ["Ge", 0.2512, 0.235, 0.4407], ["Si", 0.9881, 0.4881, 0.4452], ["Ge", 0.2853, 0.7837, 0.4511], ["Si", 0.5105, 0.0115, 0.4485], ["Ge", 0.7283, 0.2293, 0.4439], ["Si", 0.509, 0.5192, 0.446], ["Ge", 0.7238, 0.7212, 0.4468], ["Si", 0.1219, 0.3741, 0.4026], ["Ge", 0.383, 0.1145, 0.3986], ["Si", 0.123, 0.8753, 0.406], ["Ge", 0.3798, 0.6347, 0.4024], ["Si", 0.6189, 0.3808, 0.4025], ["Ge", 0.8856, 0.1233, 0.403], ["Si", 0.6196, 0.8753, 0.4045], ["Ge", 0.874, 0.6171, 0.4009], ["Si", 0.004, 0.2494, 0.3575], ["Ge", 0.2413, 0.9964, 0.3572], ["Si", 0.0038, 0.7493, 0.3594], ["Ge", 0.2485, 0.5038, 0.3589], ["Si", 0.5027, 0.2517, 0.3571], ["Ge", 0.7494, 0.9993, 0.3592], ["Si", 0.5053, 0.7521, 0.3573], ["Ge", 0.7442, 0.4981, 0.3562], ["Si", 0.1223, 0.125, 0.3124], ["Ge", 0.3778, 0.375, 0.3124], ["Si", 0.1223, 0.625, 0.3124], ["Ge", 0.3778, 0.875, 0.3124], ["Si", 0.6223, 0.125, 0.3124], ["Ge", 0.8778, 0.375, 0.3124], ["Si", 0.6223, 0.625, 0.3124], ["Ge", 0.8778, 0.875, 0.3124], ["Si", 0.0027, 0.0, 0.2678], ["Ge", 0.2472, 0.25, 0.2678], ["Si", 0.0027, 0.5, 0.2678], ["Ge", 0.2472, 0.75, 0.2678], ["Si", 0.5027, 0.0, 0.2678], ["Ge", 0.7472, 0.25, 0.2678], ["Si", 0.5027, 0.5, 0.2678], ["Ge", 0.7472, 0.75, 0.2678], ["Si", 0.1223, 0.375, 0.2231], ["Ge", 0.3778, 0.125, 0.2231], ["Si", 0.1223, 0.875, 0.2231], ["Ge", 0.3778, 0.625, 0.2231], ["Si", 0.6223, 0.375, 0.2231], ["Ge", 0.8778, 0.125, 0.2231], ["Si", 0.6223, 0.875, 0.2231], ["Ge", 0.8778, 0.625, 0.2231], ["Si", 0.0027, 0.25, 0.1785], ["Ge", 0.2472, 0.0, 0.1785], ["Si", 0.0027, 0.75, 0.1785], ["Ge", 0.2472, 0.5, 0.1785], ["Si", 0.5027, 0.25, 0.1785], ["Ge", 0.7472, 0.0, 0.1785], ["Si", 0.5027, 0.75, 0.1785], ["Ge", 0.7472, 0.5, 0.1785], ["Si", 0.1223, 0.125, 0.1339], ["Ge", 0.3778, 0.375, 0.1339], ["Si", 0.1223, 0.625, 0.1339], ["Ge", 0.3778, 0.875, 0.1339], ["Si", 0.6223, 0.125, 0.1339], ["Ge", 0.8778, 0.375, 0.1339], ["Si", 0.6223, 0.625, 0.1339], ["Ge", 0.8778, 0.875, 0.1339], ["Si", 0.003, 0.001, 0.0903], ["Ge", 0.2522, 0.2479, 0.0864], ["Si", 0.0035, 0.5032, 0.0863], ["Ge", 0.2457, 0.751, 0.088], ["Si", 0.5039, 0.0061, 0.0856], ["Ge", 0.7463, 0.2508, 0.0867], ["Si", 0.504, 0.4994, 0.0909], ["Ge", 0.748, 0.7525, 0.0894], ["Si", 0.1295, 0.3782, 0.0418], ["Ge", 0.3885, 0.1344, 0.0357], ["Si", 0.1182, 0.8789, 0.0441], ["Ge", 0.3931, 0.6344, 0.0477], ["Si", 0.6176, 0.3813, 0.0431], ["Ge", 0.8909, 0.1309, 0.0449], ["Si", 0.6347, 0.8835, 0.0432], ["Ge", 0.8768, 0.6349, 0.0427], ["Si", 0.0252, 0.2375, 0.9982], ["Ge", 0.2264, 0.019, 0.9972], ["Si", 0.9903, 0.7676, 0.9971], ["Ge", 0.2867, 0.4932, 0.0022], ["Si", 0.5019, 0.2814, 0.9887], ["Ge", 0.7821, 0.9957, 0.9961], ["Si", 0.5227, 0.7491, 0.0019], ["Ge", 0.72, 0.5336, 0.0003], ["O", 0.7497, 0.3172, 0.7184], ["O", 0.2863, 0.5904, 0.7393], ["O", 0.3694, 0.7305, 0.6203], ["Al", 0.1769, 0.0895, 0.5241], ["O", 0.0565, 0.5824, 0.4759], ["Al", 0.9807, 0.855, 0.5989], ["O", 0.8388, 0.4524, 0.8156], ["O", 0.4298, 0.4451, 0.4803], ["O", 0.3432, 0.4331, 0.8109], ["Al", 0.7652, 0.7859, 0.8309], ["Al", 0.9154, 0.0845, 0.6717], ["O", 0.6704, 0.0679, 0.5708], ["O", 0.6544, 0.6698, 0.8329], ["Al", 0.2516, 0.0005, 0.5996], ["O", 0.9084, 0.283, 0.5859], ["Al", 0.0361, 0.7703, 0.8268], ["O", 0.4947, 0.9297, 0.8164], ["N", 0.2672, 0.2063, 0.4962], ["O", 0.0619, 0.0586, 0.4877], ["O", 0.1571, 0.8572, 0.6058], ["O", 0.5054, 0.2654, 0.5461], ["O", 0.2926, 0.8152, 0.8831], ["O", 0.6177, 0.5295, 0.686], ["Zr", 0.8303, 0.3876, 0.5326], ["O", 0.9949, 0.2716, 0.7428], ["O", 0.9397, 0.1349, 0.8355], ["O", 0.9706, 0.7211, 0.6322], ["O", 0.5166, 0.0458, 0.5016], ["Al", 0.8846, 0.7999, 0.6721], ["Al", 0.6597, 0.6817, 0.7118], ["Al", 0.5127, 0.4422, 0.718], ["O", 0.7475, 0.7374, 0.6713], ["O", 0.2238, 0.4663, 0.8843], ["Al", 0.8772, 0.831, 0.52], ["N", 0.6421, 0.3332, 0.6301], ["Al", 0.9805, 0.4958, 0.8383], ["Al", 0.607, 0.1554, 0.5322], ["O", 0.378, 0.442, 0.5887], ["O", 0.2896, 0.1423, 0.7153], ["O", 0.6529, 0.0883, 0.8619], ["O", 0.9496, 0.2942, 0.96], ["N", 0.1535, 0.1257, 0.5809], ["Al", 0.2293, 0.7468, 0.6435], ["O", 0.7042, 0.501, 0.5355], ["O", 0.1927, 0.9881, 0.8442], ["Al", 0.771, 0.4699, 0.7012], ["O", 0.053, 0.7938, 0.8842], ["O", 0.7587, 0.4694, 0.9522], ["O", 0.0363, 0.019, 0.9034], ["N", 0.972, 0.4865, 0.8963], ["O", 0.4221, 0.0362, 0.8942], ["Zr", 0.5322, 0.4701, 0.6234], ["Al", 0.981, 0.9523, 0.7479], ["O", 0.9357, 0.8083, 0.7261], ["Al", 0.1337, 0.2007, 0.7112], ["Al", 0.8509, 0.0046, 0.8275], ["O", 0.125, 0.1395, 0.9825], ["Al", 0.8445, 0.219, 0.7489], ["Al", 0.1585, 0.6927, 0.7389], ["O", 0.7687, 0.7236, 0.5042], ["O", 0.582, 0.2224, 0.951], ["O", 0.8247, 0.8693, 0.5725], ["N", 0.8695, 0.45, 0.655], ["Al", 0.2571, 0.4915, 0.6935], ["O", 0.2, 0.4387, 0.5376], ["O", 0.4412, 0.8283, 0.9706], ["O", 0.975, 0.9235, 0.803], ["O", 0.5756, 0.7884, 0.7374], ["Al", 0.7622, 0.3265, 0.8369], ["O", 0.3408, 0.9303, 0.7529], ["Al", 0.1803, 0.7925, 0.5472], ["Al", 0.905, 0.6614, 0.7538], ["O", 0.8868, 0.904, 0.4707], ["Zr", 0.3619, 0.3454, 0.5273], ["Zr", 0.9941, 0.5368, 0.6237], ["O", 0.3164, 0.9758, 0.6546], ["O", 0.958, 0.516, 0.5579], ["O", 0.408, 0.3201, 0.8877], ["Al", 0.2141, 0.3738, 0.84], ["Zr", 0.108, 0.6039, 0.906], ["O", 0.8253, 0.891, 0.8702], ["Al", 0.6935, 0.1659, 0.9151], ["O", 0.5886, 0.6209, 0.5913], ["O", 0.6241, 0.4075, 0.8282], ["O", 0.4116, 0.0077, 0.5835], ["Al", 0.8971, 0.9485, 0.9181], ["N", 0.5555, 0.8136, 0.5456], ["Al", 0.8713, 0.3918, 0.9261], ["Al", 0.0834, 0.1059, 0.8564], ["O", 0.6147, 0.649, 0.9822], ["N", 0.7615, 0.5847, 0.7459], ["O", 0.9046, 0.871, 0.9712], ["Al", 0.4311, 0.9292, 0.5298], ["Al", 0.065, 0.2426, 0.6068], ["O", 0.7268, 0.2397, 0.5033], ["Al", 0.6701, 0.9166, 0.5786], ["Al", 0.3803, 0.5711, 0.7853], ["Al", 0.0955, 0.5525, 0.5283], ["O", 0.0605, 0.6855, 0.9638], ["O", 0.0846, 0.398, 0.8085], ["O", 0.4683, 0.5531, 0.8871], ["O", 0.5245, 0.5249, 0.7659], ["Al", 0.0649, 0.4171, 0.7517], ["O", 0.0411, 0.1836, 0.6613], ["O", 0.0827, 0.6176, 0.8379], ["O", 0.2056, 0.2167, 0.8571], ["O", 0.6179, 0.1154, 0.4368], ["O", 0.404, 0.4609, 0.677], ["O", 0.8748, 0.0666, 0.7288], ["O", 0.9059, 0.397, 0.4743], ["Al", 0.5832, 0.9129, 0.7685], ["O", 0.402, 0.3862, 0.9718], ["O", 0.5806, 0.8835, 0.6272], ["N", 0.4552, 0.2045, 0.8176], ["O", 0.4, 0.8948, 0.4688], ["O", 0.5254, 0.1079, 0.6726], ["O", 0.1951, 0.7988, 0.6964], ["N", 0.774, 0.0435, 0.9409], ["Al", 0.1601, 0.908, 0.8963], ["O", 0.5248, 0.2866, 0.7193], ["Al", 0.6381, 0.2272, 0.677], ["Al", 0.5976, 0.1427, 0.8046], ["O", 0.1581, 0.7838, 0.7862], ["Al", 0.8074, 0.3097, 0.63], ["O", 0.7882, 0.1674, 0.6574], ["O", 0.9295, 0.9409, 0.6473], ["O", 0.0212, 0.816, 0.5429], ["Al", 0.6831, 0.5364, 0.7975], ["O", 0.5711, 0.0678, 0.7539], ["O", 0.1803, 0.3656, 0.7149], ["Zr", 0.3106, 0.8704, 0.8118], ["O", 0.2544, 0.9404, 0.5362], ["O", 0.2463, 0.9501, 0.9448], ["O", 0.1206, 0.394, 0.6156], ["O", 0.2684, 0.5583, 0.9509], ["O", 0.161, 0.6376, 0.5721], ["O", 0.5961, 0.6202, 0.4712], ["N", 0.037, 0.5769, 0.7378], ["Al", 0.2318, 0.4976, 0.5933], ["Al", 0.5473, 0.9685, 0.8676], ["O", 0.728, 0.9179, 0.7987], ["O", 0.1948, 0.5816, 0.6503], ["O", 0.532, 0.8249, 0.891], ["Al", 0.2499, 0.9654, 0.7083], ["Al", 0.4728, 0.3613, 0.8364], ["Al", 0.3884, 0.8834, 0.9218], ["Al", 0.5091, 0.7586, 0.6], ["Al", 0.4477, 0.1467, 0.7244], ["Al", 0.3635, 0.4626, 0.9143], ["O", 0.1024, 0.0259, 0.7223], ["O", 0.7466, 0.2093, 0.7964], ["O", 0.8901, 0.7101, 0.8088], ["O", 0.7783, 0.2887, 0.8916], ["Al", 0.5074, 0.6852, 0.8622], ["O", 0.4014, 0.6994, 0.8167], ["Al", 0.6377, 0.6532, 0.5331], ["Al", 0.4726, 0.9999, 0.6364], ["Al", 0.3666, 0.1723, 0.8668], ["O", 0.2448, 0.7232, 0.5014]]}, "structure_after_r2scan": {"lattice_angstrom": [[11.106, 0.0, 0.0], [0.0, 11.106, 0.0], [0.0, 0.0, 31.108]], "sites_fractional": [["Si", 0.9883, 0.9886, 0.4501], ["Ge", 0.2441, 0.2326, 0.4413], ["Si", 0.9839, 0.4865, 0.4449], ["Ge", 0.2805, 0.7808, 0.4511], ["Si", 0.504, 0.008, 0.4489], ["Ge", 0.7232, 0.2259, 0.4435], ["Si", 0.5053, 0.5154, 0.4457], ["Ge", 0.7192, 0.7176, 0.4468], ["Si", 0.1181, 0.3736, 0.4024], ["Ge", 0.3777, 0.1139, 0.3993], ["Si", 0.1201, 0.8725, 0.4063], ["Ge", 0.3766, 0.6329, 0.4027], ["Si", 0.6175, 0.3784, 0.4029], ["Ge", 0.8823, 0.1227, 0.4036], ["Si", 0.6162, 0.8726, 0.4055], ["Ge", 0.8701, 0.617, 0.4011], ["Si", 0.0014, 0.2474, 0.3572], ["Ge", 0.2389, 0.9938, 0.3569], ["Si", 0.0017, 0.7479, 0.359], ["Ge", 0.2473, 0.5017, 0.3585], ["Si", 0.5001, 0.2498, 0.3573], ["Ge", 0.7469, 0.9965, 0.3594], ["Si", 0.5033, 0.7503, 0.3572], ["Ge", 0.7421, 0.4959, 0.356], ["Si", 0.1223, 0.125, 0.3124], ["Ge", 0.3778, 0.375, 0.3124], ["Si", 0.1223, 0.625, 0.3124], ["Ge", 0.3778, 0.875, 0.3124], ["Si", 0.6223, 0.125, 0.3124], ["Ge", 0.8778, 0.375, 0.3124], ["Si", 0.6223, 0.625, 0.3124], ["Ge", 0.8778, 0.875, 0.3124], ["Si", 0.0027, 0.0, 0.2678], ["Ge", 0.2472, 0.25, 0.2678], ["Si", 0.0027, 0.5, 0.2678], ["Ge", 0.2472, 0.75, 0.2678], ["Si", 0.5027, 0.0, 0.2678], ["Ge", 0.7472, 0.25, 0.2678], ["Si", 0.5027, 0.5, 0.2678], ["Ge", 0.7472, 0.75, 0.2678], ["Si", 0.1223, 0.375, 0.2231], ["Ge", 0.3778, 0.125, 0.2231], ["Si", 0.1223, 0.875, 0.2231], ["Ge", 0.3778, 0.625, 0.2231], ["Si", 0.6223, 0.375, 0.2231], ["Ge", 0.8778, 0.125, 0.2231], ["Si", 0.6223, 0.875, 0.2231], ["Ge", 0.8778, 0.625, 0.2231], ["Si", 0.0027, 0.25, 0.1785], ["Ge", 0.2472, 0.0, 0.1785], ["Si", 0.0027, 0.75, 0.1785], ["Ge", 0.2472, 0.5, 0.1785], ["Si", 0.5027, 0.25, 0.1785], ["Ge", 0.7472, 0.0, 0.1785], ["Si", 0.5027, 0.75, 0.1785], ["Ge", 0.7472, 0.5, 0.1785], ["Si", 0.1223, 0.125, 0.1339], ["Ge", 0.3778, 0.375, 0.1339], ["Si", 0.1223, 0.625, 0.1339], ["Ge", 0.3778, 0.875, 0.1339], ["Si", 0.6223, 0.125, 0.1339], ["Ge", 0.8778, 0.375, 0.1339], ["Si", 0.6223, 0.625, 0.1339], ["Ge", 0.8778, 0.875, 0.1339], ["Si", 0.0021, 0.0006, 0.0904], ["Ge", 0.2521, 0.2466, 0.0866], ["Si", 0.0031, 0.5022, 0.0869], ["Ge", 0.2455, 0.7504, 0.0887], ["Si", 0.5036, 0.0051, 0.086], ["Ge", 0.7464, 0.2501, 0.0875], ["Si", 0.5024, 0.4992, 0.0913], ["Ge", 0.7487, 0.751, 0.09], ["Si", 0.1274, 0.3756, 0.0421], ["Ge", 0.3859, 0.1297, 0.0355], ["Si", 0.1164, 0.8755, 0.0446], ["Ge", 0.39, 0.6326, 0.0477], ["Si", 0.6156, 0.3783, 0.0442], ["Ge", 0.8877, 0.1285, 0.0446], ["Si", 0.6327, 0.8801, 0.0442], ["Ge", 0.8749, 0.6305, 0.043], ["Si", 0.024, 0.2342, 0.9987], ["Ge", 0.2221, 0.0147, 0.9982], ["Si", 0.9879, 0.7643, 0.9987], ["Ge", 0.2844, 0.4896, 0.0033], ["Si", 0.499, 0.2777, 0.9906], ["Ge", 0.7783, 0.9902, 0.9972], ["Si", 0.5219, 0.7456, 0.0031], ["Ge", 0.7164, 0.5288, 0.0017], ["O", 0.7461, 0.3081, 0.7193], ["O", 0.2797, 0.581, 0.7402], ["O", 0.3655, 0.7243, 0.6217], ["Al", 0.1759, 0.0866, 0.5245], ["O", 0.0533, 0.5784, 0.4763], ["Al", 0.9757, 0.8472, 0.5996], ["O", 0.8324, 0.4455, 0.8166], ["O", 0.4259, 0.4429, 0.4807], ["O", 0.3347, 0.4258, 0.8128], ["Al", 0.7604, 0.7753, 0.8327], ["Al", 0.9084, 0.0763, 0.6724], ["O", 0.6679, 0.0612, 0.5699], ["O", 0.6483, 0.6611, 0.8339], ["Al", 0.246, 0.9936, 0.5999], ["O", 0.9032, 0.2769, 0.5866], ["Al", 0.0328, 0.7606, 0.8277], ["O", 0.4896, 0.9206, 0.8177], ["N", 0.2673, 0.2038, 0.4967], ["O", 0.065, 0.0579, 0.4861], ["O", 0.152, 0.8496, 0.6065], ["O", 0.5054, 0.2624, 0.5463], ["O", 0.2883, 0.8076, 0.8842], ["O", 0.6104, 0.5215, 0.687], ["Zr", 0.8273, 0.3825, 0.5323], ["O", 0.9903, 0.2613, 0.7442], ["O", 0.9346, 0.1233, 0.8359], ["O", 0.9642, 0.7125, 0.6326], ["O", 0.5129, 0.0405, 0.5022], ["Al", 0.8777, 0.791, 0.6725], ["Al", 0.6526, 0.6736, 0.7128], ["Al", 0.5058, 0.4327, 0.719], ["O", 0.7403, 0.729, 0.6723], ["O", 0.2138, 0.4527, 0.8871], ["Al", 0.873, 0.8281, 0.5205], ["N", 0.636, 0.326, 0.6317], ["Al", 0.9738, 0.4909, 0.839], ["Al", 0.6045, 0.1506, 0.5319], ["O", 0.3729, 0.4349, 0.59], ["O", 0.2835, 0.1345, 0.7168], ["O", 0.6461, 0.0812, 0.863], ["O", 0.9488, 0.2892, 0.96], ["N", 0.1484, 0.1188, 0.5813], ["Al", 0.2241, 0.739, 0.6442], ["O", 0.7036, 0.4983, 0.5355], ["O", 0.1868, 0.9786, 0.8449], ["Al", 0.7641, 0.4608, 0.702], ["O", 0.0489, 0.7853, 0.8848], ["O", 0.7527, 0.46, 0.954], ["O", 0.0311, 0.0105, 0.9044], ["N", 0.962, 0.4853, 0.8973], ["O", 0.4164, 0.0287, 0.8954], ["Zr", 0.5271, 0.4629, 0.6246], ["Al", 0.9747, 0.9427, 0.7483], ["O", 0.9287, 0.7987, 0.7267], ["Al", 0.1273, 0.1921, 0.712], ["Al", 0.8483, 0.9923, 0.8284], ["O", 0.1237, 0.1362, 0.9828], ["Al", 0.8392, 0.2099, 0.7504], ["Al", 0.1523, 0.6835, 0.7396], ["O", 0.7645, 0.7214, 0.504], ["O", 0.5779, 0.2172, 0.9528], ["O", 0.8192, 0.8617, 0.5733], ["N", 0.8616, 0.4436, 0.6552], ["Al", 0.2507, 0.4827, 0.6941], ["O", 0.1966, 0.4337, 0.5382], ["O", 0.4399, 0.8239, 0.9715], ["O", 0.9702, 0.9122, 0.8032], ["O", 0.5702, 0.7804, 0.7389], ["Al", 0.7559, 0.3203, 0.8382], ["O", 0.3351, 0.923, 0.7537], ["Al", 0.1755, 0.7874, 0.5475], ["Al", 0.8981, 0.6523, 0.7548], ["O", 0.8843, 0.9058, 0.4723], ["Zr", 0.3605, 0.342, 0.528], ["Zr", 0.9871, 0.5276, 0.6238], ["O", 0.3096, 0.9683, 0.6554], ["O", 0.9557, 0.5091, 0.5578], ["O", 0.4008, 0.3117, 0.8896], ["Al", 0.2059, 0.3649, 0.8416], ["Zr", 0.1019, 0.5967, 0.9074], ["O", 0.8214, 0.8809, 0.8715], ["Al", 0.6877, 0.1591, 0.9163], ["O", 0.5813, 0.6125, 0.5909], ["O", 0.6174, 0.4002, 0.8297], ["O", 0.407, 0.0014, 0.5845], ["Al", 0.8915, 0.9411, 0.9195], ["N", 0.551, 0.8073, 0.5463], ["Al", 0.8654, 0.3851, 0.9272], ["Al", 0.0782, 0.0967, 0.8574], ["O", 0.6135, 0.6455, 0.983], ["N", 0.7543, 0.576, 0.7468], ["O", 0.9005, 0.8667, 0.9731], ["Al", 0.4274, 0.9236, 0.5302], ["Al", 0.0596, 0.2349, 0.6074], ["O", 0.7247, 0.2343, 0.5031], ["Al", 0.665, 0.9108, 0.5789], ["Al", 0.3727, 0.5622, 0.7864], ["Al", 0.0925, 0.5475, 0.5285], ["O", 0.057, 0.6822, 0.9649], ["O", 0.0768, 0.3896, 0.8099], ["O", 0.4602, 0.5432, 0.8868], ["O", 0.5167, 0.5154, 0.7669], ["Al", 0.059, 0.4078, 0.7529], ["O", 0.0343, 0.1758, 0.662], ["O", 0.0813, 0.6087, 0.8391], ["O", 0.1995, 0.2074, 0.8579], ["O", 0.6103, 0.1146, 0.4376], ["O", 0.3975, 0.451, 0.678], ["O", 0.8683, 0.0579, 0.7297], ["O", 0.9012, 0.3952, 0.4739], ["Al", 0.5792, 0.905, 0.7702], ["O", 0.398, 0.3814, 0.9733], ["O", 0.5757, 0.877, 0.6275], ["N", 0.4493, 0.1988, 0.8191], ["O", 0.3948, 0.8919, 0.4695], ["O", 0.5193, 0.0976, 0.674], ["O", 0.19, 0.7898, 0.6972], ["N", 0.7687, 0.0365, 0.9418], ["Al", 0.1551, 0.8993, 0.8974], ["O", 0.5196, 0.2773, 0.7201], ["Al", 0.6313, 0.2176, 0.6778], ["Al", 0.5916, 0.1373, 0.8061], ["O", 0.1536, 0.7744, 0.7868], ["Al", 0.8009, 0.3014, 0.6304], ["O", 0.7816, 0.159, 0.6576], ["O", 0.9235, 0.9324, 0.6482], ["O", 0.0165, 0.8113, 0.5435], ["Al", 0.6761, 0.5281, 0.7985], ["O", 0.5652, 0.0599, 0.7558], ["O", 0.1739, 0.3573, 0.7156], ["Zr", 0.3056, 0.8621, 0.8125], ["O", 0.2506, 0.9351, 0.5375], ["O", 0.2406, 0.9422, 0.9461], ["O", 0.1149, 0.3864, 0.6161], ["O", 0.2647, 0.5535, 0.9518], ["O", 0.1582, 0.6324, 0.5724], ["O", 0.5928, 0.6166, 0.4713], ["N", 0.0304, 0.5675, 0.7392], ["Al", 0.2263, 0.4906, 0.5937], ["Al", 0.5415, 0.9607, 0.8689], ["O", 0.7237, 0.9076, 0.8002], ["O", 0.1899, 0.5738, 0.6508], ["O", 0.5266, 0.8167, 0.892], ["Al", 0.2436, 0.9574, 0.7092], ["Al", 0.4656, 0.3552, 0.8383], ["Al", 0.3829, 0.8764, 0.9231], ["Al", 0.5043, 0.751, 0.6005], ["Al", 0.4421, 0.1372, 0.7258], ["Al", 0.3561, 0.4543, 0.9155], ["O", 0.0959, 0.017, 0.7228], ["O", 0.7407, 0.2033, 0.7976], ["O", 0.8858, 0.6991, 0.8103], ["O", 0.7731, 0.2817, 0.8927], ["Al", 0.5011, 0.6773, 0.8632], ["O", 0.3956, 0.6907, 0.8177], ["Al", 0.6336, 0.6488, 0.533], ["Al", 0.4658, 0.9907, 0.6374], ["Al", 0.3612, 0.1646, 0.8679], ["O", 0.2417, 0.7197, 0.5018]]}, "definitions": "The barrier for holes is the channel's valence edge less the insulator's, and that for electrons is the insulator's conduction edge less the channel's. By our own rule, the glass's valence edge passes over one filled level for every 20 anions, which in oxides usually puts it 0.2 to 0.7 eV under the highest, and with nitrogen can put it further. Its conduction edge passes over up to as many empty levels that are spread over fewer than ten atoms.", "run_times": ["r²SCAN and HSE06 on the channel's crystal in our DFT code (8 atoms): 40 s on 16 vCPUs (AMD EPYC).", "melt, quench and vibrations of the glass with PET-MAD, 6 runs (124 atoms): 1,903 to 2,320 s each on 4 vCPUs (AMD EPYC).", "r²SCAN relaxation of the glass in our DFT code, 6 runs (124 atoms): 121 to 415 s each on 16 vCPUs (AMD EPYC, Intel Xeon).", "levels of the glass in our DFT code, once with HSE06 and twice with dielectric-dependent PBE0, 6 runs (124 atoms): 159 to 319 s each on 16 vCPUs (AMD EPYC, Intel Xeon).", "melt and quench of the insulator on the channel with PET-MAD, 10 runs (247 atoms): 675 to 2,429 s each on 16 vCPUs (AMD EPYC, Intel Xeon).", "r²SCAN relaxation of the stack in our DFT code, 10 runs (247 atoms): 156 to 357 s each on 16 vCPUs (AMD EPYC, Intel Xeon)."]}